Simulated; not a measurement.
{"formula": "SrBiO2Cl", "space_group": "Cmcm", "property": "Seebeck coefficient against doping and temperature", "of": {"carriers": "holes"}, "method": {"name": "Boltzmann equation at a constant relaxation time, on r²SCAN's bands with spin–orbit coupling", "program": "The DFT code and BoltzTraP2 26.3.1", "known_error": "In our only tests with gaps over 1 eV in r²SCAN, on three oxides and TiCoSb, whose gaps reach 2.2 eV, it fell short of all 14 measured coefficients, typically by a third."}, "notes": ["BoltzTraP2 interpolated the bands from 273 k-points that symmetry leaves distinct, and misses further points near the edges by about 1 meV.", "Each mass is that of one parabolic band with as many holes and the same conductivity or Seebeck coefficient.", "While one sign of carrier conducts, the coefficient depends on how the relaxation time changes with energy, and not on its length. The second set of values has scattering in proportion to the density of states, which in doped crystals missed measurements by more, nearly always falling short, and sometimes had the wrong sign.", "The highest power factor is sought among the dopings of 10¹⁷ to 10²¹ per cm³ that give the coefficient the carriers' own sign, and leave the Fermi level within 0.5 eV of the gap.", "Doping only moves the Fermi level in the static crystal's bands, which is crude at 10²¹ per cm³. Phonon drag and polarons are left out, and whether the crystal can be so doped or so heated isn't calculated.", "The remaining notes are on the crystal's structure and ground state.", "With spin–orbit coupling a gap in r²SCAN is usually too narrow, so it needn't be nearer the real one than the gap without."], "caution": "Some of these results are doubtful; see the notes after them.", "values": {"net_doping_per_cm3": [1e+18, 1e+19, 1e+20, 1e+21], "seebeck_coefficient_microvolt_per_K": {"300 K": [691, 492, 294, 96], "600 K": [742, 543, 345, 145], "900 K": [770, 572, 374, 174]}, "seebeck_coefficient_with_scattering_by_density_of_states_microvolt_per_K": {"300 K": [696, 498, 299, 99], "600 K": [742, 544, 345, 142], "900 K": [765, 566, 367, 164]}, "seebeck_coefficient_by_axis_microvolt_per_K": {"a": {"300 K": [684, 486, 286, 88], "600 K": [730, 532, 333, 131], "900 K": [754, 555, 356, 154]}, "b": {"300 K": [794, 596, 396, 184], "600 K": [864, 666, 466, 254], "900 K": [885, 687, 487, 277]}, "c": {"300 K": [719, 520, 321, 119], "600 K": [774, 576, 377, 176], "900 K": [808, 609, 410, 210]}}, "conductivity_over_relaxation_time_1e18_per_ohm_m_s": {"300 K": [0.011, 0.11, 1.1, 10], "600 K": [0.01, 0.1, 1.0, 10], "900 K": [0.0098, 0.098, 0.98, 9.5]}, "conductivity_over_relaxation_time_by_axis_1e18_per_ohm_m_s": {"a": {"300 K": [0.026, 0.26, 2.6, 24], "600 K": [0.023, 0.23, 2.3, 22], "900 K": [0.021, 0.21, 2.1, 19]}, "b": {"300 K": [8.4e-05, 0.00085, 0.0089, 0.16], "600 K": [0.00021, 0.0021, 0.021, 0.3], "900 K": [0.00035, 0.0035, 0.035, 0.44]}, "c": {"300 K": [0.006, 0.06, 0.61, 7.4], "600 K": [0.0074, 0.075, 0.75, 8.3], "900 K": [0.0083, 0.083, 0.84, 8.9]}}, "fermi_level_below_the_valence_band_top_eV": {"300 K": [-0.16, -0.1, -0.04, 0.06], "600 K": [-0.35, -0.23, -0.11, 0.04], "900 K": [-0.55, -0.37, -0.19, 0.02]}, "conductivity_mass_in_electron_masses": {"300 K": [2.7, 2.7, 2.7, 2.7], "600 K": [2.7, 2.7, 2.7, 2.8], "900 K": [2.9, 2.9, 2.9, 3.0]}, "seebeck_mass_in_electron_masses": {"300 K": [4.6, 4.6, 4.5, 3.4], "600 K": [3.4, 3.4, 3.4, 2.9], "900 K": [2.9, 2.8, 2.8, 2.5]}, "highest_power_factor_over_relaxation_time_1e10_W_per_m_K2_s": {"300 K": 13, "600 K": 22, "900 K": 29}, "doping_at_that_power_factor_per_cm3": {"300 K": 4e+20, "600 K": 7e+20, "900 K": 9e+20}, "seebeck_coefficient_at_that_power_factor_microvolt_per_K": {"300 K": 173, "600 K": 178, "900 K": 180}, "gap_of_these_bands_eV": 3.58}, "structure": {"cell": {"a": 5.734, "b": 12.461, "c": 5.612}, "sites": [["Sr", "4c", 0, 0.1096, 0.25], ["Bi", "4c", 0, 0.4182, 0.25], ["O", "8e", 0.267, 0, 0], ["Cl", "4c", 0, 0.7556, 0.25]], "relaxed_in": "r²SCAN", "starting_structure": "a calculated one from the Materials Project"}, "ground_state": {"method": "r²SCAN", "program": "dft", "energy_above_hull_meV_per_atom": 0, "magnetic_order": "none"}, "notes_on_the_results": {"notes": ["The bands have a gap of 3.58 eV, against a gap of 3.87 eV without spin–orbit coupling.", "Within 0.3 eV of their top, the valence bands have maxima at the zone-boundary point k = (0.5, 0.5, 0) (one valley). Here k is in the reciprocal axes of the conventional cell. Valleys with a barrier of under 15 meV between them count as one.", "The values without an axis are for grains of all orientations side by side. It can conduct under 5% as well along b as it does at best, so the coefficient there is of little use.", "The remaining notes are on the crystal's structure and ground state.", "Without spin–orbit coupling, a wide gap in r²SCAN of an oxide of Bi is typically within about 10% of the measured edge of absorption."]}, "run_times": {"this_property": ["r²SCAN+SOC single point with band energies, 3 runs (10 atoms, 48 k-points): from 12 s (bands at 42 k-points) to 26 s (bands at 162 k-points) on 16 vCPUs (AMD EPYC), summing to 59 s.", "BoltzTraP2, band interpolation and Boltzmann transport (10 atoms, 8 bands, 273 irreducible k-points): 5 s on 4 vCPUs (AMD EPYC).", "BoltzTraP2, band interpolation and search for valleys (10 atoms, 8 bands, 273 irreducible k-points): 3 s on 4 vCPUs (AMD EPYC).", "Together these used 16 vCPU-minutes."]}}